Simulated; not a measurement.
{"material": "amorphous C₈₂Si₁₈ at 2.931 g/cm³", "family": "covalent amorphous films", "design": {"base": "C", "second": "Si", "second_percent": 18, "third": null, "third_percent": 0, "fourth": null, "fourth_percent": 0, "packing": 98}, "nominal_atomic_percent": {"C": 82.0, "Si": 18.0}, "method": "One cell of this glass, which learned potentials quenched from the melt and DFT then relaxed. One cell's values scatter about the glass's. Springs hindered gas molecules from forming while it was hot, and where there is Si they also hinder any O from bonding to C or H. The density is an input. So fast a quench leaves far more dangling bonds than a real film has, and the composition may really crystallise or unmix. VASP then calculated the cells in r²SCAN+rVV10 at one k-point, without spin. A cell counts as relaxed if no force is over 0.15 eV/Å. A learned potential proposes how the ions follow a strain or a field, and directions in which it slides are pinned. That can leave one cell's modulus a fifth too high. The moduli are Voigt's averages, an upper bound. Neighbours are counted within 0.4 Å of the sum of their covalent radii but not across four-membered rings, and their means are over the atoms other than hydrogen. The mean bond length averages each kind of bond's median, and leaves out bonds to hydrogen. The formation energy is from the elements' crystals and molecules, whose runs had their own cutoff and k-meshes, with no correction. The electrons' responses are plain r²SCAN's. The spectrum is of independent electrons on a finer mesh, with the empty bands raised by HSE06's shift. The index is at 633 nm, from ε∞ in a finite field, with that spectrum's dispersion. A defect's absorption can pull a cell's index below √ε∞.", "check_against_measurements": {"summary": "Against measurements on deposited films, at their measured densities, this method's mean error, and its root-mean-square error in a change, were: Young's modulus 15% high and 31% (9 cases, and 4 with no value); index 31% high and 76% (10 cases, and 7 with no value); dielectric constant κ 4% low and 23% (13 cases, and 1 with no value). Over amorphous materials of all sorts, they were 1% high and 2% for 50 bond lengths, and 1% high and 13% for 53 coordination numbers. The index did no better than predicting no change. No formation energy or thermal conductivity was compared.", "properties": {"Young's modulus": {"bar": "missed, with an error in a change of 31%, against a bar of 22% and 143% for predicting no change", "least_change_taken_as_resolved": "37%"}, "dielectric constant κ": {"bar": "missed, with an error in a change of 23%, against a bar of 15% and 40% for predicting no change", "least_change_taken_as_resolved": "27%"}, "mean bond length": {"bar": "missed, with an error in a change of 2.7% among films, against a bar of 2% and 22% for predicting no change", "least_change_taken_as_resolved": "4%"}, "mean coordination number": {"bar": "missed, with an error in a change of 13% (15% among films), against a bar of 10% and 69% for predicting no change", "least_change_taken_as_resolved": "17%"}}, "failed": {"refractive index": "an error in a change of 76%, against a bar of 3.5% and 18% for predicting no change"}}, "atoms_in_the_cell": {"C": 82, "Si": 18}, "density_g_per_cm3": 2.931, "youngs_modulus_gpa": 394.698, "mean_coordination": 3.6, "mean_bond_length_angstrom": 1.648, "formation_energy_ev_per_atom": 0.566, "pressure_gpa": 4.886, "bulk_modulus_gpa": 234.703, "shear_modulus_gpa": 161.799, "hse06_gap_between_levels_at_gamma_ev": 0.48, "failures": ["It gave no response to a field. Its gap in r²SCAN is under 0.25 eV, which is too narrow for a finite field."], "structure_from_the_learned_potential": {"cubic_cell_side_angstrom": 9.452, "positions_angstrom": {"C": [[0.631, 1.995, 3.909], [8.606, 1.18, 2.083], [1.984, 7.066, 2.872], [7.634, 2.109, 7.082], [0.592, 6.337, 0.884], [1.056, 2.616, 1.431], [1.073, 3.995, 8.709], [8.072, 8.727, 7.745], [4.746, 7.845, 7.242], [1.238, 7.858, 8.335], [3.751, 1.963, 3.793], [4.426, 6.1, 1.07], [3.201, 0.0, 5.441], [2.884, 3.203, 3.436], [0.55, 5.504, 6.696], [7.738, 7.454, 3.033], [2.272, 8.168, 3.641], [1.688, 8.124, 7.002], [9.278, 4.241, 6.647], [7.652, 7.365, 7.725], [7.894, 0.196, 8.857], [6.879, 7.59, 0.534], [1.268, 7.319, 1.71], [1.722, 0.247, 1.865], [6.216, 5.497, 8.771], [4.715, 0.838, 7.351], [2.235, 0.038, 3.181], [7.186, 8.849, 2.904], [3.725, 2.829, 8.988], [1.445, 6.03, 5.626], [1.67, 1.164, 7.526], [4.648, 0.482, 5.877], [2.47, 2.425, 7.181], [1.346, 2.897, 2.985], [1.253, 8.601, 1.181], [5.621, 8.699, 2.861], [1.068, 0.864, 8.968], [9.423, 3.498, 7.834], [2.69, 5.847, 3.373], [3.805, 5.355, 6.968], [6.887, 6.776, 8.756], [4.015, 2.276, 7.513], [6.82, 2.214, 4.654], [1.778, 1.384, 0.896], [1.132, 1.925, 5.27], [4.49, 9.011, 8.112], [7.621, 2.714, 5.812], [5.185, 5.152, 0.24], [8.463, 3.815, 5.601], [1.96, 7.276, 5.895], [0.77, 5.01, 1.507], [8.249, 4.623, 4.368], [7.52, 8.932, 0.586], [5.032, 5.037, 4.83], [8.677, 2.38, 7.997], [4.602, 3.756, 0.46], [3.953, 4.386, 5.737], [9.02, 2.128, 1.087], [2.477, 3.469, 8.282], [1.28, 6.527, 8.963], [6.895, 6.868, 3.927], [5.324, 4.563, 3.461], [0.82, 0.855, 6.247], [2.674, 3.892, 4.94], [4.733, 3.208, 6.523], [4.227, 9.025, 0.019], [2.821, 4.875, 7.947], [2.033, 2.826, 5.786], [1.072, 8.871, 9.246], [2.081, 0.039, 6.608], [1.855, 5.173, 4.491], [2.947, 0.788, 4.149], [1.323, 5.385, 8.027], [2.887, 7.987, 4.964], [7.375, 5.89, 4.945], [4.02, 6.726, 7.487], [7.732, 0.106, 1.781], [8.976, 1.415, 9.089], [1.054, 3.944, 0.739], [5.604, 7.676, 4.049], [9.027, 1.261, 3.436], [6.191, 5.398, 5.647]], "Si": [[6.93, 3.67, 3.39], [5.729, 4.693, 7.195], [4.119, 6.664, 4.318], [5.974, 2.507, 0.771], [0.469, 4.585, 3.365], [7.665, 0.507, 4.381], [8.546, 6.761, 6.218], [5.068, 2.076, 5.101], [7.813, 3.708, 1.28], [6.413, 1.305, 8.17], [5.749, 8.444, 5.79], [3.193, 6.3, 9.123], [8.832, 9.087, 6.11], [3.841, 4.604, 2.341], [4.875, 1.115, 2.479], [3.602, 1.229, 0.619], [8.117, 6.402, 1.497], [5.135, 7.84, 1.2]]}}, "structure_relaxed_by_dft": {"cubic_cell_side_angstrom": 9.452, "positions_angstrom": {"C": [[0.618, 2.005, 3.862], [8.566, 1.202, 2.063], [2.034, 7.076, 2.87], [7.601, 2.146, 7.095], [0.584, 6.338, 0.897], [1.025, 2.618, 1.412], [1.074, 3.995, 8.7], [8.099, 8.743, 7.731], [4.784, 7.844, 7.292], [1.247, 7.842, 8.351], [3.69, 1.958, 3.82], [4.449, 6.086, 1.112], [3.178, 0.007, 5.508], [2.865, 3.19, 3.399], [0.554, 5.519, 6.68], [7.749, 7.457, 3.016], [2.323, 8.204, 3.634], [1.766, 8.079, 7.05], [9.369, 4.194, 6.584], [7.615, 7.407, 7.672], [7.908, 0.226, 8.84], [6.861, 7.62, 0.491], [1.282, 7.318, 1.73], [1.674, 0.266, 1.894], [6.217, 5.5, 8.772], [4.713, 0.844, 7.37], [2.178, 0.061, 3.216], [7.156, 8.867, 2.889], [3.724, 2.826, 8.993], [1.48, 6.038, 5.628], [1.674, 1.154, 7.51], [4.629, 0.481, 5.891], [2.472, 2.421, 7.162], [1.334, 2.904, 2.949], [1.233, 8.606, 1.201], [5.616, 8.709, 2.867], [1.053, 0.868, 8.965], [0.006, 3.483, 7.799], [2.728, 5.852, 3.388], [3.792, 5.387, 6.962], [6.832, 6.82, 8.712], [4.036, 2.278, 7.532], [6.807, 2.237, 4.649], [1.745, 1.393, 0.886], [1.346, 1.753, 5.12], [4.503, 9.013, 8.145], [7.628, 2.72, 5.811], [5.181, 5.142, 0.239], [8.539, 3.761, 5.552], [2.002, 7.277, 5.912], [0.764, 5.016, 1.504], [8.273, 4.604, 4.339], [7.521, 8.949, 0.559], [5.064, 4.967, 4.823], [8.672, 2.393, 7.987], [4.568, 3.751, 0.498], [3.958, 4.406, 5.735], [8.995, 2.14, 1.063], [2.491, 3.466, 8.279], [1.271, 6.524, 8.985], [6.937, 6.859, 3.922], [5.307, 4.518, 3.465], [0.884, 0.793, 6.202], [2.674, 3.895, 4.951], [4.73, 3.224, 6.543], [4.191, 9.017, 0.044], [2.816, 4.873, 7.942], [2.06, 2.841, 5.783], [1.045, 8.869, 9.257], [2.124, 0.008, 6.657], [1.868, 5.191, 4.49], [2.692, 0.929, 4.328], [1.323, 5.38, 8.036], [2.927, 8.005, 4.981], [7.405, 5.856, 4.93], [4.025, 6.731, 7.53], [7.708, 0.122, 1.762], [8.963, 1.428, 9.079], [1.033, 3.94, 0.728], [5.644, 7.669, 4.07], [9.02, 1.262, 3.403], [6.192, 5.383, 5.633]], "Si": [[6.953, 3.663, 3.364], [5.738, 4.689, 7.213], [4.153, 6.678, 4.333], [5.938, 2.498, 0.867], [0.491, 4.593, 3.361], [7.656, 0.543, 4.374], [8.543, 6.776, 6.2], [5.047, 2.083, 5.106], [7.8, 3.756, 1.234], [6.404, 1.315, 8.204], [5.723, 8.434, 5.809], [3.209, 6.251, 9.162], [8.846, 9.11, 6.09], [3.813, 4.576, 2.348], [4.812, 1.093, 2.505], [3.565, 1.227, 0.616], [8.108, 6.47, 1.457], [5.116, 7.832, 1.214]]}}, "run_times": ["melt and quenches on learned NEPs in LAMMPS, and an anneal on PET-MAD-S 1.6, 6 runs (100 atoms): 3,274 to 9,368 s each on 4 vCPUs (AMD EPYC, Intel Xeon).", "r²SCAN+rVV10 relaxation in VASP, 4 runs (100 atoms): 206 to 618 s each on 16 vCPUs (AMD EPYC, Intel Xeon).", "a step, with no result, 3 runs: 25 to 43 s each on 16 vCPUs (AMD EPYC, Intel Xeon).", "r²SCAN+rVV10 elastic constants in VASP, 4 runs (100 atoms): 429 to 742 s each on 16 vCPUs (AMD EPYC, Intel Xeon).", "HSE06 levels in VASP, 3 runs (100 atoms): 55 to 89 s each on 16 vCPUs (AMD EPYC, Intel Xeon).", "r²SCAN optical spectrum in VASP, 3 runs (100 atoms): 210 to 325 s each on 16 vCPUs (AMD EPYC, Intel Xeon)."]}